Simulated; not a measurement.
{"formula": "LiAgBr4", "space_group": "C2/c", "property": "effective masses", "method": {"name": "r²SCAN+rVV10 without spin–orbit coupling or phonons, as the bare bands' conductivity masses, averaged over each edge's carriers at 300 K", "program": "The DFT code and BoltzTraP2 26.3.1"}, "notes": ["A carrier's mass is the harmonic mean over directions.", "The distance to the next band is the least at one k-point, among the states within 0.1 eV of the edge.", "Coordinates of k are in the reciprocal axes of the conventional cell."], "caution": "Some of these results are doubtful; see the notes after them.", "structure": {"cell": {"a": 7.385, "b": 13.808, "c": 7.185, "beta": 119.94}, "sites": [["Li", "4e", 0, 0.1804, 0.25], ["Ag", "4e", 0, 0.6831, 0.25], ["Br", "8f", 0.2257, 0.1889, 0.7251], ["Br", "8f", 0.2353, 0.4423, 0.7437]], "relaxed_in": "r²SCAN+rVV10", "starting_structure": "a calculated one from the Alexandria database"}, "values": {"electron_mass_mₑ": 1.6, "electron_masses_by_direction_mₑ": {"along a": 0.87, "along b": 1.5, "normal to the ab plane": 15}, "electron_mass_within_layers_mₑ": 1.6, "electron_density_of_states_mass_mₑ": 6.5, "effective_density_of_conduction_states_at_300_K_per_cm3": 4.2e+20, "conduction_bottom_at": "near k = (0.36, 0.09, 0.13)", "distance_to_the_next_conduction_band_eV": 0.0, "hole_mass_mₑ": 1.5, "hole_masses_by_direction_mₑ": {"at 15° from the normal to the bc plane": 1.1, "along b": 1.1, "at 15° from c": 5.1}, "hole_mass_within_layers_mₑ": 1.8, "hole_density_of_states_mass_mₑ": 1.9, "effective_density_of_valence_states_at_300_K_per_cm3": 6.4e+19, "valence_top_at": "zone-boundary point k = (0, 1, 0)", "distance_to_the_next_valence_band_eV": 0.01}, "ground_state": {"method": "r²SCAN+rVV10", "program": "dft", "energy_above_hull_meV_per_atom": 45, "magnetic_order": "none"}, "notes_on_the_results": {"notes": ["HSE06 puts the valence top at Γ, so the holes' masses may differ from these.", "The gap of these bands, 0.59 eV, is well under HSE06's with spin–orbit coupling, 1.05, so their edges may be other states than the real ones, or have other shapes.", "The remaining notes are on the crystal's structure and ground state.", "At its size, the gap in r²SCAN+rVV10 is typically 20 to 40% too narrow, by our tests, and can be under half the real one."], "on_the_method": {"known_error": "These bands' gap is far from HSE06's, which our tests don't cover, and a light band's mass can then be off by a factor of two or more."}}, "run_times": {"this_property": ["r²SCAN+rVV10 single point with band energies, 6 runs (12 atoms, 90 k-points): from 14 s (bands at 62 k-points) to 75 s (bands at 164 k-points) on 16 vCPUs (Intel Xeon), summing to 3.3 min.", "r²SCAN+rVV10 single point with band energies (12 atoms, 90 k-points, bands at 1 k-point): 13 s on 4 vCPUs (Intel Xeon).", "BoltzTraP2, band interpolation and Boltzmann transport (12 atoms, 7 bands, 730 irreducible k-points): 31 s on 4 vCPUs (AMD EPYC).", "Together these used 55 vCPU-minutes."]}}